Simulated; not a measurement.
{"formula": "Cs3SnGe2Br9", "space_group": "P-3m1", "property": "orbital make-up of the electronic states", "method": {"name": "r²SCAN+rVV10, with Löwdin's projections of the states", "program": "our DFT code", "known_error": "In our tests on 61 crystals, our DFT code and VASP agreed within 0.05 eV on a centre and 1 point on a share nine times in ten, but another choice of orbitals often changes a share by 10 to 60% of itself, and typically moves a centre by 0.1 eV, or by 0.3 for an early metal's d and 0.7 for a metal's p."}, "notes": ["Our DFT code projects the states on free atoms' orbitals, made orthogonal by Löwdin's method, and our own script averages over energy, so counts and shares are approximate.", "A shell's centre is the mean energy of the middle 80% of its filled states, over all its element's atoms, and its marks are the means around their 10% and 90% points. Its count includes its share of the bonds, so a formally empty shell has one too.", "Energies are from the valence-band top, and states are counted down to −17 eV. A shell may have gaps between its marks, so its centre is a mean and needn't be a level. Weight in a distant band can pull a mark far out, and the centre too.", "The shares of the highest filled and the lowest empty state are means over any states that are degenerate with them. Those within 0.3 eV can differ, since a flatter band nearby can outweigh that state.", "The rest of the states lies in shells that aren't named, such as most elements' outer s, or in no orbital, as between the atoms. Most metals' empty p shells aren't projected on, so their neighbours' counts and shares take in part of that weight.", "The empty d shell of Cs isn't projected on, so the other atoms' shares take in part of that weight.", "These states are calculated without spin–orbit coupling, which would split Br 4p, Cs 5p and Sn 5p.", "The remaining notes are on the crystal's structure and ground state.", "With spin–orbit coupling a gap in r²SCAN+rVV10 is usually too narrow, so it needn't be nearer the real one than the gap without."], "caution": "Some of these results are doubtful; see the notes after them.", "structure": {"cell": {"a": 7.894, "c": 9.674}, "sites": [["Cs", "1a", 0, 0, 0], ["Cs", "2d", "1/3", "2/3", 0.33], ["Sn", "1b", 0, 0, 0.5], ["Ge", "2d", "1/3", "2/3", 0.8399], ["Br", "3e", 0.5, 0, 0], ["Br", "6i", 0.1713, 0.8287, 0.673]], "relaxed_in": "r²SCAN+rVV10", "starting_structure": "a calculated one from the Alexandria database"}, "values": {"filled_shells": {"Cs 5p": {"electrons_per_atom": 6.0, "centre_eV": -9.12, "lower_mark_eV": -9.2, "upper_mark_eV": -9.1}, "Sn 5s": {"electrons_per_atom": 1.9, "centre_eV": -6.45, "lower_mark_eV": -10.1, "upper_mark_eV": -1.5}, "Sn 5p": {"electrons_per_atom": 1.6, "centre_eV": null, "lower_mark_eV": null, "upper_mark_eV": -2.8}, "Ge 4s": {"electrons_per_atom": 1.9, "centre_eV": -7.79, "lower_mark_eV": -11.3, "upper_mark_eV": -2.0}, "Ge 4p": {"electrons_per_atom": 1.7, "centre_eV": null, "lower_mark_eV": null, "upper_mark_eV": -2.6}, "Br 4p": {"electrons_per_atom": 5.5, "centre_eV": -3.69, "lower_mark_eV": -5.7, "upper_mark_eV": -2.7}}, "shares_within_0.3_eV_of_the_valence_band_top_percent": {"Br 4p": 52, "Ge 4s": 22, "Sn 5s": 14, "Ge 4p": 7, "Sn 5p": 3, "the rest": 2}, "shares_within_0.3_eV_of_the_conduction_band_bottom_percent": {"Ge 4p": 56, "Sn 5p": 27, "Br 4p": 4, "the rest": 13}, "shares_of_the_highest_filled_state_percent": {"Br 4p": 59, "Ge 4s": 25, "Sn 5s": 16}, "shares_of_the_lowest_empty_state_percent": {"Ge 4p": 58, "Sn 5p": 29, "the rest": 14}}, "ground_state": {"method": "r²SCAN+rVV10", "program": "our DFT code", "energy_above_hull_meV_per_atom": 16, "magnetic_order": "none"}, "notes_on_the_results": {"notes": ["Part of Sn 5p lies far down, among the s bands, which pull its lower mark down to −16.1 eV, and can pull its centre too, which comes out at −6.30 eV, so neither is given as a value.", "Part of Ge 4p lies far down, among the s bands, which pull its lower mark down to −16.0 eV, and can pull its centre too, which comes out at −6.19 eV, so neither is given as a value.", "The highest energy at which Cs 5p holds most of the states is −9.02 eV, with no empty range between that and the next filled states.", "At the valence-band top the band is so light that few k-points lie near it, so the shares within 0.3 eV of it may be off by 10 points.", "The remaining notes are on the crystal's structure and ground state.", "At its size, the gap in r²SCAN+rVV10 is typically 20 to 40% too narrow, by our tests, and can be under half the real one."]}, "run_times": {"this_property": ["Our DFT code, r²SCAN+rVV10 single point with density of states (15 atoms, 75 k-points, 384-point k-mesh for the density of states): 34 s on 16 vCPUs (Intel Xeon)."]}}